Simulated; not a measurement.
{"formula": "Bi5Fe2O12", "space_group": "C2/m", "property": "a calculation that gave no result", "of": {"calculation": "the phonons' Boltzmann equation", "settings": {"functional": "r2SCAN+U", "temperature": 300, "grain": 100}}, "method": {"name": "the phonons' Boltzmann equation, for the crystal as relaxed in r²SCAN+U (U = 2.5 eV on Fe)", "program": "dft"}, "notes": ["The remaining notes are on the crystal's structure and ground state.", "In our tests on oxides, the gap in r²SCAN with a U missed measured ones by 0.5 eV on average, and was about as often too wide as too narrow.", "r²SCAN+U can choose the wrong magnetic order, or give one to a crystal that really has none."], "caution": "Some of these results are doubtful; see the notes after them.", "structure": {"cell": {"a": 12.534, "b": 6.088, "c": 7.127, "beta": 107.97}, "sites": [["Bi", "2a", 0, 0, 0], ["Bi", "4i", 0.3167, 0, 0.6625], ["Bi", "4i", 0.3122, 0, 0.1509], ["Fe", "4h", 0, 0.2348, 0.5], ["O", "4i", -0.0008, 0, 0.3053], ["O", "4i", 0.5008, 0, 0.6868], ["O", "8j", 0.1326, 0.2349, 0.0722], ["O", "8j", 0.1665, 0.2698, 0.5896]], "relaxed_in": "r²SCAN+U (U = 2.5 eV on Fe)", "starting_structure": "a calculated one from the Alexandria database"}, "ground_state": {"method": "r²SCAN+U", "program": "dft", "energy_above_hull_meV_per_atom": 56, "magnetic_order": "antiferromagnetic"}, "notes_on_the_results": {"notes": ["The conductivity isn't settled, since the fitted force constants miss the cubic forces by 43.6%, where the limit is 25%. That is a failure of the fit, which in a magnet or a metal can come of the electrons changing their state as the atoms move.", "The remaining notes are on the crystal's structure and ground state.", "In its magnetic order, a distortion shifts atoms by up to 0.06 Å, which is averaged out in the structure that is given.", "The ground state's band edges weren't searched for again with spin–orbit coupling, so its gap with that may be too wide."]}, "run_times": {"this_calculation": ["Drawing of randomly displaced supercells: 6 s on 4 vCPUs (Intel Xeon).", "r²SCAN+U single point, 19 runs (spin-polarised): from 8.1 min to 1.8 h (both of those: 304 atoms, 2×2×2 k-mesh) on 32 vCPUs, summing to 13 h.", "r²SCAN+U single point, 5 runs (spin-polarised): from 9.6 min (228 atoms, 2×2×2 k-mesh) to 13 min (304 atoms, 4 k-points) on 16 vCPUs (AMD EPYC), summing to 55 min.", "phono3py, harmonic phonons, after a fit of force constants to given forces (19 atoms, 378 q-points): 2.7 min on 16 vCPUs (AMD EPYC).", "Together these used 424 vCPU-hours."]}}